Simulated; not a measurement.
{"formula": "K3Cd2OsO6", "space_group": "C2/m", "property": "effective masses", "method": {"name": "r²SCAN without spin–orbit coupling or phonons, as the bare bands' conductivity masses, averaged over each edge's carriers at 300 K", "program": "The DFT code and BoltzTraP2 26.3.1", "known_error": "We have no test on magnets, whose masses depend strongly on the functional."}, "notes": ["A carrier's mass is the harmonic mean over directions.", "The distance to the next band is the least at one k-point, among the states within 0.1 eV of the edge.", "Spin–orbit coupling on its heavy atoms can change the masses markedly.", "The moments are held in their order, which a real crystal may have lost at 300 K. Another order, even of nearly the same energy, can halve or double a heavy mass.", "Values are capped at 50 mₑ. A heavier mass is only rough, and the interpolation's noise can make it far too light.", "The remaining notes are on the crystal's structure and ground state.", "The magnetic orders were compared without spin–orbit coupling, which is strong on Os, and can change which is lowest.", "r²SCAN can choose the wrong magnetic order, or give one to a crystal that really has none."], "caution": "Some of these results are doubtful; see the notes after them.", "structure": {"cell": {"a": 5.805, "b": 10.032, "c": 6.262, "beta": 108.04}, "sites": [["K", "2a", 0, 0, 0], ["K", "4g", 0, 0.326, 0], ["Cd", "4h", 0, 0.1658, 0.5], ["Os", "2d", 0, 0.5, 0.5], ["O", "4i", 0.2764, 0, 0.6871], ["O", "8j", 0.2051, 0.3562, 0.6835]], "relaxed_in": "r²SCAN", "starting_structure": "a calculated one from the Alexandria database"}, "values": {"electron_mass_mₑ": 1.7, "electron_masses_by_direction_mₑ": {"along a": 0.6, "along b": 9.3, "normal to the ab plane": "over 50"}, "electron_density_of_states_mass_mₑ": 5.1, "effective_density_of_conduction_states_at_300_K_per_cm3": 2.9e+20, "distance_to_the_next_conduction_band_of_its_spin_eV": 0.23, "hole_mass_mₑ": 2.8, "hole_masses_by_direction_mₑ": {"along a": 0.95, "along b": "over 50", "normal to the ab plane": "over 50"}, "hole_density_of_states_mass_mₑ": 8.1, "effective_density_of_valence_states_at_300_K_per_cm3": 5.8e+20, "distance_to_the_next_valence_band_of_its_spin_eV": 0.12}, "ground_state": {"method": "r²SCAN", "program": "dft", "energy_above_hull_meV_per_atom": 8, "magnetic_order": "antiferromagnetic"}, "notes_on_the_results": {"notes": ["Electrons: 0.60 mₑ along a, 9.34 along b and 210 normal to the ab plane, with a harmonic mean of 1.70. Their density-of-states mass, with all bands and valleys, is 5.15 mₑ. At the edge's own wavevector, the next band of its spin lies 0.37 eV higher. Among the states within 0.1 eV of the edge, that vertical distance falls to about 0.23 eV.", "Holes: 0.95 mₑ along a, 64 along b and 170 normal to the ab plane, with a harmonic mean of 2.79. Their density-of-states mass, with all bands and valleys, is 8.11 mₑ. At the edge's own wavevector, the next band of its spin lies 0.43 eV lower. Among the states within 0.1 eV of the edge, that vertical distance falls to about 0.12 eV.", "The gap of these bands, 1.19 eV, is well under HSE06's, 2.37, so their edges may be other states than the real ones, or have other shapes.", "The magnetic cell is twice as large as the crystal's primitive cell. That folds the bands, so the next band can be the same one, brought from another wavevector.", "The remaining notes are on the crystal's structure and ground state.", "A non-collinear magnetic order, of which none was calculated, is likely to be lower.", "Without a U, the gap in r²SCAN of a compound with moments on an open d shell can be several times too narrow."]}, "run_times": {"this_property": ["r²SCAN single point with band energies, 6 runs (24 atoms, 120 k-points, spin-polarised): from 23 s (bands at 2 k-points) to 3.3 min (bands at 320 k-points) on 16 vCPUs (Intel Xeon), summing to 11 min.", "BoltzTraP2, band interpolation and Boltzmann transport (24 atoms, 12 bands, 566 irreducible k-points): 7 s on 4 vCPUs (AMD EPYC).", "Together these used 2.9 vCPU-hours."]}}